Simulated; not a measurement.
{"material": "amorphous SiO₂/largely crystalline HfO₂ with an oxide layer of 75% Ce and 25% Ta", "family": "dipole layers between amorphous silica and largely crystalline hafnia", "design": {"dopant": "Ce", "codopant": "Ta", "share": 25}, "added_cations_1e14_per_cm2": {"Ce": 5.44, "Ta": 1.81}, "method": "Learned potentials made this structure. NEP89 quenched the two films, and PET-MAD relaxed them, and then, with every mass set to 25 u, melted the middle of the stack at 5000 K, held it at 3200 K for 4.5 ps, cooled it to 1400 K in 9 ps and then to 100 K, and relaxed it. r²SCAN at 500 eV (PAW, Γ point, dipole correction) then relaxed it for up to 12 steps, towards 0.12 eV/Å. Atoms tagged 0 stayed where the potentials put them, and those tagged 2 moved as one body. The undoped stacks' and crystalline oxides' values were calculated beforehand in the DFT code, with the same PAW files. A threshold shift is the vacuum step of a blank, which is the same stack with a layer of HfO₂, less this stack's.", "check_against_measurements": "This method missed its check: for six elements, differences between mean shifts were 0.32 V off, where 0.25 was allowed and predicting no change gives 0.44. That supports a large change's direction, and not its size. The other quantities are unchecked. No measured shift was compared for Ce.", "limits": "There is no silicon channel, gate metal or fixed charge, and the layer was put at the interface by hand. The potentials have no explicit long-range electrostatics. PET-MAD's energies favour large dipoles more than r²SCAN's do, so it probably exaggerates differences between layers. The slab's free faces can set its gap. The melt's height is fixed by an assumed volume for each oxide, which the added thickness mostly repeats.", "note": "This is one small glass. Its step scatters from glass to glass by 0.6 to 1.2 V, depending on the layer, so only the mean of many is a prediction. A state's shares are as the DFT code divides it among the atoms, and another division would give other shares.", "zero_of_the_shifts": "The blank only adds HfO₂ to HfO₂, which should shift nothing, yet its vacuum step lies 0.26 ± 0.05 V from that of the stack with no layer, for an unknown cause. So the zero of these shifts is unsure by about that much, and those from the blank were mostly more negative than the measured ones.", "threshold_shift_of_all_cells_V": {"mean": -0.373, "standard_error": 0.055, "cells": 120, "mean_from_the_stack_with_no_layer": -0.098}, "r2SCAN": {"vacuum_step_hafnia_less_silica_eV": -2.128, "slab_gap_eV": 1.111, "highest_filled_state_shares": {"Si": 0.02, "O": 0.91, "Hf": 0.01, "Ce": 0.05, "Ta": 0.0}, "lowest_empty_state_shares": {"Si": 0.0, "O": 0.03, "Hf": 0.0, "Ce": 0.97, "Ta": 0.0}, "threshold_shift_V": 0.862, "largest_force_left_eV_per_angstrom": 0.084, "dopants": {"Ce": {"effective_coordination_number": 5.29, "oxygen_bond_angstrom": 2.239, "share_of_its_oxygens_on_Si": 0.52, "share_of_its_oxygens_on_Hf": 0.59}, "Ta": {"effective_coordination_number": 6.63, "oxygen_bond_angstrom": 2.025, "share_of_its_oxygens_on_Si": 0.08, "share_of_its_oxygens_on_Hf": 0.92}}, "Si_O_Si_bridges": 39, "oxygens_on_one_Si": 18, "O_O_bonds": 0}, "structure_from_the_learned_potentials": {"cell_angstrom": [10.5, 10.5, 30.0], "elements": "Si O Si O O O O O O Si O O Si O O O Si O O O Si O O O Si O O O O O Si O Si Si Si Si Si Si O O O O O Si Si O O O Si O O Si O Si Si O O Si O Si O O O O Si O O O O O Si O O O O Hf O O O O Hf O O Hf O Hf Hf O O O O O Hf O Hf O Hf O Hf Hf Hf O Hf O Hf O Hf O Hf O O Hf O O Hf O Hf O O O O O O Hf Hf Hf Hf O O O O Hf O O O O O O O O O Hf O O Ce O O O O O O Ta O Ce O Ce O O Ce Ta O Ce O O O O O O Ce", "tags": "1101011001111011100000001111101011110001110010010010100110011011100100011222211212221212111121121112121222112221121122111211122112222222111122121111111111111111111111111", "positions_angstrom": [[3.738, 3.143, 13.635], [5.795, 0.397, 15.391], [9.562, 9.841, 6.724], [10.349, 2.897, 14.945], [8.583, 8.67, 6.116], [2.478, 3.767, 14.541], [7.346, 9.319, 13.211], [3.155, 3.699, 8.28], [9.185, 4.072, 6.02], [4.397, 5.537, 11.558], [2.657, 0.182, 10.486], [0.001, 0.468, 10.448], [4.193, 7.795, 15.777], [2.905, 9.26, 8.012], [3.694, 8.328, 10.2], [5.931, 5.61, 11.094], [2.534, 9.276, 9.628], [1.441, 1.63, 7.715], [7.373, 2.01, 6.199], [2.531, 6.176, 7.729], [7.741, 3.559, 6.651], [5.068, 5.57, 8.009], [2.299, 7.861, 5.789], [6.284, 1.317, 8.471], [3.74, 0.696, 11.613], [1.458, 2.78, 10.012], [8.937, 8.951, 11.081], [4.795, 1.465, 10.683], [0.544, 0.601, 17.492], [8.574, 0.166, 7.741], [7.902, 10.045, 11.886], [7.752, 3.458, 8.306], [4.492, 8.349, 11.615], [8.159, 3.622, 9.862], [6.278, 1.454, 10.09], [5.346, 1.815, 15.99], [7.122, 0.737, 7.214], [2.515, 6.272, 6.112], [0.587, 4.054, 7.735], [0.434, 9.341, 12.653], [6.919, 2.857, 10.581], [4.012, 6.956, 12.342], [2.121, 0.061, 5.811], [1.067, 1.28, 6.146], [1.393, 2.835, 15.348], [4.037, 5.784, 5.635], [10.129, 0.573, 5.812], [1.054, 8.685, 10.056], [3.575, 5.255, 8.564], [0.416, 9.106, 7.236], [0.598, 2.149, 12.368], [7.108, 8.424, 6.815], [3.403, 1.772, 12.797], [5.492, 5.781, 6.449], [1.964, 9.177, 6.686], [6.984, 0.144, 10.707], [6.052, 8.244, 11.247], [1.657, 3.068, 8.451], [7.347, 8.009, 8.375], [0.248, 2.033, 10.814], [4.027, 6.177, 15.983], [6.373, 9.893, 6.656], [2.861, 8.428, 15.078], [3.509, 5.432, 10.176], [0.041, 9.474, 11.076], [0.985, 2.749, 5.437], [1.237, 5.369, 5.564], [9.463, 2.807, 10.257], [6.233, 7.219, 6.183], [6.572, 4.59, 6.123], [0.334, 4.105, 6.134], [4.12, 4.317, 12.595], [2.433, 1.284, 18.87], [2.368, 8.156, 22.742], [0.604, 3.223, 24.558], [4.116, 7.042, 23.029], [5.862, 5.636, 22.543], [0.607, 9.446, 20.652], [5.684, 7.97, 15.236], [7.621, 0.416, 24.494], [5.87, 5.493, 20.411], [4.112, 3.227, 24.556], [0.611, 0.414, 24.5], [4.11, 1.792, 23.031], [1.851, 3.779, 19.412], [0.616, 7.04, 23.036], [7.533, 2.406, 18.702], [7.608, 3.226, 24.553], [9.343, 3.496, 18.125], [8.665, 0.842, 12.473], [4.028, 1.512, 20.909], [5.609, 6.69, 18.723], [9.359, 4.375, 24.131], [0.444, 5.797, 15.696], [9.421, 5.26, 17.032], [2.355, 0.379, 22.546], [9.352, 10.469, 20.487], [6.754, 4.179, 19.189], [0.479, 2.271, 18.669], [2.358, 4.374, 24.131], [9.594, 9.667, 16.925], [5.86, 2.907, 22.736], [0.761, 7.807, 19.164], [4.109, 5.666, 24.497], [0.606, 1.789, 23.029], [4.123, 8.475, 24.557], [3.949, 2.616, 19.014], [9.392, 8.694, 19.0], [5.861, 4.376, 24.125], [7.616, 8.475, 24.555], [5.867, 8.159, 22.734], [5.869, 0.163, 20.504], [9.058, 0.993, 18.757], [9.359, 5.635, 22.55], [2.452, 5.349, 20.487], [7.373, 6.886, 20.706], [9.369, 9.628, 24.126], [9.37, 8.157, 22.742], [4.089, 9.465, 20.72], [1.41, 3.252, 16.943], [7.742, 4.982, 15.889], [0.621, 8.472, 24.563], [8.627, 0.311, 15.568], [7.106, 9.417, 15.162], [2.316, 0.092, 20.506], [7.612, 1.791, 23.025], [5.869, 9.624, 24.126], [0.928, 6.704, 20.867], [2.749, 6.606, 18.857], [5.864, 0.383, 22.543], [7.607, 5.668, 24.503], [7.616, 7.042, 23.03], [4.113, 0.416, 24.499], [2.358, 2.903, 22.746], [9.365, 0.382, 22.539], [2.353, 5.631, 22.547], [5.789, 9.09, 19.095], [4.149, 4.193, 17.693], [7.582, 9.064, 17.309], [0.5, 1.531, 20.673], [0.61, 5.664, 24.508], [2.368, 9.625, 24.131], [7.589, 1.572, 20.817], [9.358, 2.91, 22.737], [0.564, 7.854, 14.665], [1.966, 1.338, 15.14], [7.606, 9.475, 20.544], [8.13, 6.471, 18.013], [4.076, 1.558, 16.992], [8.432, 5.176, 10.176], [4.228, 4.23, 20.424], [4.132, 8.113, 19.252], [4.213, 9.792, 12.338], [2.415, 10.307, 16.657], [4.16, 6.82, 20.868], [2.255, 5.324, 17.042], [2.428, 9.105, 19.015], [4.07, 8.507, 17.267], [10.174, 0.969, 13.901], [7.482, 8.004, 18.993], [9.128, 8.162, 15.399], [6.012, 5.083, 16.845], [5.72, 1.495, 19.021], [6.531, 2.62, 16.851], [0.538, 9.854, 15.282], [0.798, 8.373, 17.142], [4.908, 2.868, 14.771], [0.342, 5.962, 18.299], [7.342, 6.979, 10.222]]}, "structure_after_r2SCAN": {"cell_angstrom": [10.5, 10.5, 30.0], "elements": "Si O Si O O O O O O Si O O Si O O O Si O O O Si O O O Si O O O O O Si O Si Si Si Si Si Si O O O O O Si Si O O O Si O O Si O Si Si O O Si O Si O O O O Si O O O O O Si O O O O Hf O O O O Hf O O Hf O Hf Hf O O O O O Hf O Hf O Hf O Hf Hf Hf O Hf O Hf O Hf O Hf O O Hf O O Hf O Hf O O O O O O Hf Hf Hf Hf O O O O Hf O O O O O O O O O Hf O O Ce O O O O O O Ta O Ce O Ce O O Ce Ta O Ce O O O O O O Ce", "tags": "1101011001111011100000001111101011110001110010010010100110011011100100011222211212221212111121121112121222112221121122111211122112222222111122121111111111111111111111111", "positions_angstrom": [[3.773, 3.127, 13.53], [5.851, 0.398, 15.22], [9.562, 9.841, 6.724], [10.358, 2.92, 14.866], [8.583, 8.67, 6.116], [2.508, 3.736, 14.431], [7.522, 9.295, 13.141], [3.155, 3.699, 8.28], [9.185, 4.072, 6.02], [4.413, 5.532, 11.482], [2.726, 0.113, 10.496], [0.146, 0.38, 10.354], [4.217, 7.761, 15.578], [2.905, 9.26, 8.012], [3.892, 8.343, 10.137], [5.915, 5.537, 10.933], [2.636, 9.218, 9.624], [1.441, 1.63, 7.715], [7.373, 2.01, 6.199], [2.531, 6.176, 7.729], [7.741, 3.559, 6.651], [5.068, 5.57, 8.009], [2.299, 7.861, 5.789], [6.284, 1.317, 8.471], [3.812, 0.659, 11.588], [1.517, 2.761, 10.014], [9.006, 8.896, 10.923], [4.834, 1.486, 10.679], [0.584, 0.561, 17.328], [8.574, 0.166, 7.741], [7.952, 9.953, 11.731], [7.752, 3.458, 8.306], [4.652, 8.333, 11.577], [8.23, 3.546, 9.847], [6.312, 1.42, 10.08], [5.404, 1.81, 15.831], [7.122, 0.737, 7.214], [2.515, 6.272, 6.112], [0.587, 4.054, 7.735], [0.452, 9.232, 12.562], [7.024, 2.771, 10.61], [4.106, 6.952, 12.291], [2.121, 0.061, 5.811], [1.067, 1.28, 6.146], [1.407, 2.807, 15.214], [4.037, 5.784, 5.635], [10.129, 0.573, 5.812], [1.185, 8.565, 10.056], [3.575, 5.255, 8.564], [0.416, 9.106, 7.236], [0.597, 2.112, 12.308], [7.108, 8.424, 6.815], [3.434, 1.731, 12.763], [5.492, 5.781, 6.449], [1.964, 9.177, 6.686], [6.944, 0.042, 10.632], [6.228, 8.164, 11.322], [1.657, 3.068, 8.451], [7.347, 8.009, 8.375], [0.303, 1.953, 10.741], [4.05, 6.142, 15.748], [6.373, 9.893, 6.656], [2.902, 8.422, 14.884], [3.448, 5.466, 10.164], [0.112, 9.394, 10.976], [0.985, 2.749, 5.437], [1.237, 5.369, 5.564], [9.524, 2.653, 10.085], [6.233, 7.219, 6.183], [6.572, 4.59, 6.123], [0.334, 4.105, 6.134], [4.148, 4.31, 12.514], [2.48, 1.252, 18.676], [2.422, 8.126, 22.546], [0.659, 3.192, 24.361], [4.171, 7.012, 22.832], [5.916, 5.605, 22.347], [0.654, 9.417, 20.47], [5.718, 7.946, 15.071], [7.675, 0.385, 24.298], [5.928, 5.475, 20.213], [4.167, 3.196, 24.359], [0.665, 0.383, 24.304], [4.165, 1.761, 22.834], [1.904, 3.732, 19.259], [0.671, 7.009, 22.839], [7.587, 2.401, 18.52], [7.663, 3.195, 24.357], [9.386, 3.482, 17.936], [8.754, 0.765, 12.238], [4.072, 1.49, 20.71], [5.665, 6.676, 18.532], [9.413, 4.345, 23.934], [0.509, 5.769, 15.54], [9.468, 5.244, 16.857], [2.409, 0.349, 22.349], [9.399, 10.443, 20.3], [6.825, 4.185, 18.983], [0.518, 2.246, 18.484], [2.413, 4.344, 23.934], [9.646, 9.619, 16.78], [5.915, 2.876, 22.539], [0.811, 7.778, 18.994], [4.163, 5.636, 24.3], [0.661, 1.758, 22.832], [4.177, 8.444, 24.361], [3.985, 2.592, 18.823], [9.442, 8.666, 18.823], [5.916, 4.346, 23.928], [7.67, 8.445, 24.359], [5.921, 8.129, 22.537], [5.912, 0.144, 20.306], [9.101, 0.976, 18.575], [9.414, 5.605, 22.353], [2.502, 5.31, 20.298], [7.425, 6.862, 20.52], [9.424, 9.597, 23.93], [9.424, 8.126, 22.545], [4.136, 9.44, 20.54], [1.486, 3.222, 16.807], [7.781, 4.974, 15.698], [0.676, 8.442, 24.366], [8.651, 0.303, 15.48], [7.146, 9.39, 15.05], [2.359, 0.069, 20.312], [7.666, 1.761, 22.828], [5.924, 9.594, 23.929], [0.974, 6.664, 20.677], [2.792, 6.573, 18.675], [5.918, 0.352, 22.347], [7.662, 5.637, 24.306], [7.671, 7.012, 22.833], [4.168, 0.385, 24.302], [2.412, 2.873, 22.549], [9.419, 0.352, 22.342], [2.407, 5.6, 22.351], [5.821, 9.087, 18.89], [4.202, 4.193, 17.494], [7.614, 9.043, 17.15], [0.546, 1.499, 20.486], [0.665, 5.634, 24.311], [2.422, 9.594, 23.934], [7.642, 1.551, 20.628], [9.413, 2.879, 22.54], [0.574, 7.866, 14.446], [1.954, 1.308, 15.005], [7.646, 9.455, 20.348], [8.183, 6.458, 17.82], [4.131, 1.543, 16.82], [8.544, 5.071, 10.255], [4.291, 4.218, 20.207], [4.175, 8.088, 19.076], [4.351, 9.772, 12.304], [2.455, 10.274, 16.481], [4.216, 6.802, 20.674], [2.289, 5.318, 16.845], [2.472, 9.083, 18.838], [4.08, 8.447, 17.079], [10.103, 0.973, 13.809], [7.517, 7.983, 18.817], [9.148, 8.132, 15.265], [6.047, 5.065, 16.634], [5.771, 1.492, 18.841], [6.591, 2.616, 16.677], [0.552, 9.824, 15.13], [0.86, 8.324, 16.973], [4.973, 2.896, 14.645], [0.404, 5.91, 18.121], [7.401, 6.859, 10.15]]}, "run_times": ["melt and quench of 2 cells with the learned potential PET-MAD, 64 runs (169 atoms): 2,068 to 5,326 s each on 4 vCPUs (AMD EPYC, Intel Xeon).", "r²SCAN relaxation, 127 runs (169 atoms): 461 to 5,617 s each on 16 vCPUs (AMD EPYC, Intel Xeon).", "HSE06 single point, 4 runs (169 atoms): 771 to 1,297 s each on 16 vCPUs (AMD EPYC, Intel Xeon)."]}